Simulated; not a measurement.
{"step": "CH3Cl* → CH3* + Cl*", "face": "PtSi(011)", "about": "Part of a network of reactions for the thermal atomic layer deposition of PtSi on itself. The slab was cut from the crystal at rev-vdW-DF2's lattice (a = 5.657, b = 3.626, c = 5.967 Å), and is 8.2 Å thick, with its lowest 50% of atoms held and Si outermost. In rev-vdW-DF2 it had the lowest surface energy of 37 endings of 9 low-index faces that aren't polar, each in its smallest cell, at chemical potentials midway between those of the film's equilibria with its two neighbouring solids. In rev-vdW-DF2's tests of this slab with Cl, CO and an adatom, a finer k-mesh than the energies' moved an energy of adsorption by up to 0.02 eV (1.4%), and more held layers by 0.11 eV (9.7%), where the percentages are of those energies' mean size.", "method": "Plane-wave PAW DFT in our DFT code. rev-vdW-DF2 made the structures and vibrations, from starts that learned potentials proposed, and r²SCAN+rVV10, optB88-vdW and RPBE are single points on those structures. optB88-vdW is close kin to rev-vdW-DF2, so their agreement shows little, and RPBE has no dispersion, so it binds large fragments too weakly. A star marks what is adsorbed. Each fragment is alone in its cell on a clean face, where a film that grows is crowded and rough. Energies are electronic, with no zero-point energy unless they say so. The slab is Pt48Si48, with its lowest 48 atoms held, in a cell of 1.58 nm² by 25 Å, with a dipole correction. Its k-mesh is 2×2 shifted for structures and 2×2 shifted for energies, which are extrapolated from a Gaussian smearing of 0.2 eV. Each energy had a search for lower electronic states. rev-vdW-DF2's also tested for a magnet, and the other methods have spin only where it found one. Wavenumbers are with the slab held still, so by the reduced mass the stretch of a bond to one of its atoms is too low, by up to about half where that atom is much the lighter. Reactants and products are each at their lowest found, and apart, from runs that aren't among those timed here. Free molecules and solids were relaxed in rev-vdW-DF2 too, in cells and meshes of their own, and each method has one cutoff for them and the slab. Atoms count as bonded within 1.22 times the sum of their covalent radii plus 0.1 Å, and hollows of different stacking aren't told apart.", "search": "The learned potential PET-MAD began 18 scans and 40 guesses with the bonds half made, and refined the lowest, which it also tried at 24 other places. Another learned potential climbed from 32 copies of the lowest tops. DFT tried 4 of the lowest paths, and a lower one may exist. Moves between sites and conformers are taken to be faster than the step. One calculator jumped between all these structures, which is the likely cause of any warning on its trajectory's energy.", "known_errors": ["Against 15 barriers of small molecules on Ru, Rh, Ir and NiAl, derived from measurements (three are those of functionals that match molecular beams, one of them RPBE), the mean absolute error was 0.41 eV (46% of the mean size) in rev-vdW-DF2, 0.50 (55%) in r²SCAN+rVV10, 0.35 (39%) in optB88-vdW and 0.16 (18%) in RPBE. On average rev-vdW-DF2 put the 7 from the gas 0.56 eV (77%) too low, the 5 splittings on the surface 0.29 eV (31%) too low and the 3 recombinations 0.28 eV (22%) too high. In rev-vdW-DF2, 29 differences between them of over 0.2 eV (0.87 on average) were 58% off, and 86% had the right sign. So rev-vdW-DF2 missed our pass mark (0.2 eV and 25%, with differences under 50% off and 85% right in sign). RPBE met it. Trends between faces are barely tested. No measured case had a halogen, a precursor or a large ligand, or was on Mo or a silicide.", "A random 162 steps were searched again on PET-MAD alone, about three times as hard and from another seed. In rev-vdW-DF2 its top was over 0.1 eV lower (about 14% of a typical barrier) in 24, and that much higher in 11. Only 10 of the lower ones were converged saddles that lead to the products, and those were at most 0.5 eV lower.", "As a test of the program alone, VASP made r²SCAN+rVV10 single points on the same structures for 1099 steps of smaller fragments without spin. Its barriers differed from our DFT code's by a mean 0.004 eV (0.6% of their mean size), and by at most 0.03."], "outcome": "The top is a saddle that was converged on DFT's forces, with a negative curvature along its mode. DFT relaxations from its two sides gave the structures before and after it. Those could stop at 0.05 eV/Å, so either may be a shelf and no true minimum.", "top_above_the_reactants_eV": {"rev-vdW-DF2": 0.51, "r²SCAN+rVV10": 0.42, "optB88-vdW": 0.47, "RPBE": 0.63, "range": "0.21 eV, 41% of their mean size (0.09 eV without RPBE)"}, "top_above_the_free_molecule_eV": {"rev-vdW-DF2": 0.18, "r²SCAN+rVV10": 0.0, "optB88-vdW": 0.11, "RPBE": 0.8, "range": "0.80 eV, 294% of their mean size (0.18 eV without RPBE)", "signs": "too near zero to tell"}, "reaction_energy_eV": {"rev-vdW-DF2": -2.62, "r²SCAN+rVV10": -2.98, "optB88-vdW": -2.63, "RPBE": -2.67, "range": "0.36 eV, 13% of their mean size (0.36 eV without RPBE)", "signs": "agree"}, "rates": {"about": "By transition-state theory, at kT/h over the highest in free energy of the top and the two sides, with no tunnelling, diffusion or count of equivalent paths. Where two fragments meet, a constant is per site, and is to be multiplied by both coverages. The adsorbate's atoms vibrate harmonically on a rigid slab, with imaginary modes and those under 50 cm⁻¹ raised to that, which understates the entropy of what is loosely bound.", "°C": [200, 300, 400], "forward": {"rev-vdW-DF2_zero_point_change_to_the_top_eV": -0.09, "rev-vdW-DF2_prefactor_over_the_top_at_300_°C_per_s": "1.5e+12", "log10_rate_constant_per_s": {"rev-vdW-DF2": [7.6, 8.4, 9.1], "r²SCAN+rVV10": [8.5, 9.2, 9.7], "optB88-vdW": [8.0, 8.8, 9.3], "RPBE": [6.3, 7.4, 8.1], "range": [2.2, 1.8, 1.6], "range_without_RPBE": [0.9, 0.8, 0.6]}}, "backward": {"rev-vdW-DF2_zero_point_change_to_the_top_eV": -0.06, "rev-vdW-DF2_prefactor_over_the_top_at_300_°C_per_s": "2.2e+13", "log10_rate_constant_per_s": {"rev-vdW-DF2": [-19.5, -13.7, -9.6], "r²SCAN+rVV10": [-22.4, -16.1, -11.7], "optB88-vdW": [-19.2, -13.4, -9.4], "RPBE": [-21.3, -15.2, -10.9], "range": [3.2, 2.7, 2.3], "range_without_RPBE": [3.2, 2.7, 2.3]}}, "from_the_gas": {"about": "Of an ideal gas that is trapped at every collision, and then either leaves or takes this step, on 15 sites a nm².", "collisions_per_site_and_s_at_10_Pa": [11000.0, 10000.0, 9500.0], "log10_chance_per_collision": {"rev-vdW-DF2": [-4.0, -3.6, -3.3], "r²SCAN+rVV10": [-2.1, -2.0, -1.9], "optB88-vdW": [-3.3, -3.0, -2.8], "RPBE": [-10.6, -9.0, -7.9], "range": [8.5, 7.0, 6.0], "range_without_RPBE": [1.9, 1.6, 1.4]}}}, "in_rev-vdW-DF2": {"apart": {"CH3Cl*": "Cl to 1 Si", "CH3*": "C to 1 Si", "Cl*": "Cl to 1 Si"}, "along_the_path": {"before": {"eV_against_the_top_on_the_structures_mesh": -0.51, "parting_C1–Cl5_Å": 1.81, "bonded": "Cl to 1 Si"}, "top": {"eV_against_the_top_on_the_structures_mesh": 0.0, "parting_C1–Cl5_Å": 2.4, "bonded": "Cl to 1 Si"}, "after": {"eV_against_the_top_on_the_structures_mesh": -3.15, "parting_C1–Cl5_Å": 5.67, "bonded": "C to 1 Si; Cl to 1 Si"}}, "at_the_top": {"bonds_to_the_slab_Å": {"Cl5–Si(s)": [2.16]}, "own_bonds_Å": {"C1–H2": 1.09, "C1–H3": 1.09, "C1–H4": 1.09}, "bader_charge_e": -0.41, "bader_charges_e": {"C1": -0.06, "H2": 0.07, "H3": 0.08, "H4": 0.09, "Cl5": -0.59}, "work_function_eV": {"clean": 5.07, "with_it": 4.78}, "moment_of_the_cell_μB": 0.3, "largest_move_of_a_slab_atom_Å": 0.11, "wavenumbers_cm-1": "275i 53 81 90 105 166 249 560 675 903 1351 1354 2992 3182 3196", "structure_Å": "C1 0.00 0.00 2.10; H2 -0.22 0.07 3.17; H3 0.54 0.81 1.62; H4 -0.55 -0.71 1.48; Cl5 1.98 -1.36 1.98; Si(s) 2.42 -1.63 -0.12"}}, "notes": ["In RPBE the reactant lies above the free molecule at this structure, so that method's rates here mean little.", "No barrier was sought between the gas and its adsorbed state."], "run_times": ["a search for a fragment's poses with the learned potential PET-MAD (101 atoms): 181 s on 16 vCPUs (Intel Xeon).", "a search for a step's saddles with the learned potential PET-MAD (101 atoms): 1,226 s on 16 vCPUs (AMD EPYC).", "rev-vdW-DF2 search for a saddle and its ends in our DFT code, with the learned potential PET-MAD choosing the steps, 2 runs (101 atoms): 533 to 1,053 s each on 16 vCPUs (AMD EPYC).", "rev-vdW-DF2 relaxation of a slab in our DFT code (96 atoms): 43 s on 16 vCPUs (AMD EPYC).", "rev-vdW-DF2 single point on a slab in our DFT code, with a search for lower electronic states, 3 runs (96 to 101 atoms): 25 to 548 s each on 16 vCPUs (AMD EPYC).", "r²SCAN+rVV10 single point on a slab in our DFT code, with a search for lower electronic states, 2 runs (96 to 101 atoms): 137 to 546 s each on 16 vCPUs (AMD EPYC, Intel Xeon).", "optB88-vdW single point on a slab in our DFT code, with a search for lower electronic states, 2 runs (96 to 101 atoms): 42 to 281 s each on 16 vCPUs (AMD EPYC).", "RPBE single point on a slab in our DFT code, with a search for lower electronic states, 2 runs (96 to 101 atoms): 25 to 177 s each on 16 vCPUs (AMD EPYC).", "searches for saddles and their ends with a learned potential, and not DFT (101 atoms): 11 s on one shared H100.", "rev-vdW-DF2 force constants of an adsorbate by finite differences in our DFT code (101 atoms): 1,764 s on 16 vCPUs (Intel Xeon)."]}